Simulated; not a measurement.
{"formula": "Rb2RuCl4F2", "space_group": "C2/m", "property": "band gap", "method": {"name": "HSE06, without phonons or spin–orbit coupling", "program": "dft", "known_error": "In our one test on a magnet of a 4d or 5d metal HSE06's gap was about 2 eV wider than the measured one, and in 44 magnetic insulators of 3d metals it missed by 0.7 eV on average."}, "notes": ["Whether the gap is direct is judged in the zone of the magnetic cell, which is twice as large as the crystal's primitive cell and folds its bands.", "The remaining notes are on the crystal's structure and ground state.", "r²SCAN+rVV10 can choose the wrong magnetic order, or give one to a crystal that really has none."], "caution": "The crystal's structure or ground state is in some doubt; see the notes after the results.", "values": {"band_gap_eV": 2.32, "gap_type": "indirect, but nearly direct", "least_direct_gap_eV": 2.33}, "structure": {"cell": {"a": 9.077, "b": 9.842, "c": 6.664, "beta": 132.64}, "sites": [["Rb", "4g", 0, 0.2161, 0], ["Ru", "2c", 0, 0, 0.5], ["Cl", "4h", 0, 0.239, 0.5], ["Cl", "4i", 0.2808, 0, 0.9714], ["F", "4i", 0.1638, 0, 0.419]], "relaxed_in": "r²SCAN+rVV10", "starting_structure": "a calculated one, made by putting other elements into a structure from the Materials Project or the Crystallography Open Database and relaxing it with the learned potential PET-OMat"}, "ground_state": {"method": "r²SCAN+rVV10", "program": "dft", "energy_above_hull_meV_per_atom": 8, "band_gap_eV": 0.81, "magnetic_order": "antiferromagnetic"}, "notes_on_the_results": {"notes": ["The remaining notes are on the crystal's structure and ground state.", "The ground state leaves out spin–orbit coupling, which is strong on Ru, and can change or remove the moments, and with them the order and any gap."]}, "run_times": {"this_property": ["HSE06 single point with band energies (18 atoms, 18 k-points, bands at 4 k-points, spin-polarised): 33 s on 16 vCPUs (AMD EPYC)."]}}